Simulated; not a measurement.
{"property": "capture of carriers at a defect's level", "host": "silicon", "formula": "Si", "space_group": "Fd-3m", "defect": "As on a site of Si next to Sb on a site of Si", "symbol": "As_Si–Sb_Si", "level": "(+2/+1)", "series": ["Capture at the levels of As_Si–Sb_Si in silicon", "Capture at the (+2/+1) level of As_Si in silicon, alone and with a neighbouring defect", "Capture at the (+2/+1) level of Sb_Si in silicon, alone and with a neighbouring defect"], "method": "Every value is calculated by DFT, and not measured, in our plane-wave PAW DFT code. Each is under its method's name: the screened hybrid HSE06; DD-r²SCAN, which is r²SCAN with a share of 1/ε∞ = 0.089 of unscreened exact exchange; the middle-range hybrid HISS; or plain r²SCAN, whose gap is too narrow. The cell has 216 sites, on r²SCAN's lattice, with a shifted 2×2×2 k-mesh and smooth cutoffs centred on 300 eV (HSE06 and HISS) and 390 eV (DD-r²SCAN and r²SCAN). Each charge's start came from a search of many sites, shapes and spins in r²SCAN and HSE06, on an earlier build. HSE06 relaxed those starts. To find two states that a downhill path joins, one charge's structure is then given the other charge and relaxed. Each method relaxed both states at those spins, and followed each along the line through the minima, with closed shells kept unpolarised. Lower electronic states were searched for at both minima's structures, and not at the other points. The points take a looser SCF tolerance than the default, which moved a test's energy by under 0.2 meV. Where the carrier leaves its orbital on the defect, the difference of the two curves is extended as a straight line. Levels have Kumagai and Oba's correction (Phys. Rev. B 89, 195205), and count from that method's own band edges. Cross-sections follow Alkauskas, Yan and Van de Walle (Phys. Rev. B 90, 075202), on each method's anharmonic curves. All take HSE06's electron–phonon coupling with the bands within 26 meV of the edge, uncorrected for the cell's charge, and a point charge's Sommerfeld factor at HSE06's harmonic mean mass. That analysis is by our own code. There is no spin–orbit coupling, dispersion term, vibrational entropy or narrowing of the gap by vibrations.", "lab_check": {"result": "This kind missed most of the marks that were set before it was compared with measurements. Only its levels passed. The figures are HSE06's, mostly for Si, Ge and GaN, and no gate oxide or silicon nitride was checked.", "levels": "Passed in HSE06 and DD-r²SCAN, and missed in the other two. 55 of 57 were found, and missed by 0.13 eV on average (10% of the gap), and by up to 0.67. DD-r²SCAN's missed by 0.13, HISS's by 0.18 and r²SCAN's by 0.28. Differences within a host missed by 0.14 eV, which is 90% of their mean size, though those over 0.2 eV had the right sign in 93% of pairs. The only three in oxides (Ga₂O₃ and ZnO) were all about 0.4 eV too shallow (34 to 71% of their depth). HSE06's gaps of GaN and AlN are 8% too narrow, and the other hybrids' 5 to 16% too wide. Oxides' gaps may be further off.", "relaxation_energies": "Missed. 20 were too large by 0.17 eV on average (53% of the measured mean), as an offset and not a factor, and the other hybrids' were larger still. In GaN about 0.07 eV of that comes from how the measured ones are defined. Changes within a host were good to 28%, and those over 0.1 eV had the right sign in 96% of pairs. Ten phonon energies were 37% too low, largely as they leave out the ions beyond the cell.", "light": "Missed. All 16 energies were too low, by 0.45 eV on average (17%; DD-r²SCAN's missed by 12% and HISS's by 11%) and by up to 1.3 in ZnO, though changes over 0.2 eV within a host all had the right sign. Ten widths in GaN were within 11% on average, but their order was unreliable.", "cross_sections": "Missed badly. 30 of 44 got a value. The 16 that release under three times their relaxation energy were off by a median factor of 10, and by up to 10⁵. The other 14 were off by a median factor of about 6,000, and by up to 10¹⁰ or more, nearly all too low, as were all 7 at attractive centres.", "barriers": "Missed. The cross-sections' own had a value for only 11, which missed by 0.02 eV on average, or as much as their size. Of the 16 classical barriers on the curves, 8 were under 0.1 eV, and the rest were 0.12 to 2.3 eV. So a high barrier or a small cross-section here doesn't show that the real capture is slow."}, "known_error": "A random sample, of 69 levels of 25 defects, was repeated in HSE06 in a cell about twice as large, at one k-point. In gaps over 2 eV the levels moved by 0.3% of the gap on average, the relaxation energies by 1.5% of their mean and the barriers by 5% of theirs. In narrower gaps those were 1.3%, 7% and 27%, the last mostly in a few cases. Cross-sections typically moved under twofold, but at worst by over 10⁵ (in Ge). By the later, fuller set of those repeats, about one in nine distances between the minima, and one in seven Huang–Rhys factors, moved by 10% or more. Searching 26 crossings in all coordinates changed their barriers by about 20% of their mean, and lowered 5 by over 0.1 eV. In a small cell, VASP's HSE06 repeated 172 sums of the two relaxation energies to 0.3% of their mean in the wider gaps, and to 0.5% in the narrower. In one more it ended in another electronic state, and was 55% higher. A barrier that rests on an extended curve is rough. Searching 61 defects again, with three times the random moves, found a lower state at 7 of their 183 stable charges (4%).", "definitions": "Q is the mass-weighted distance along the straight line from the higher charge's minimum (x = 0) to the lower's (x = 1). A charge's relaxation energy is its energy at the other's structure above its own minimum. Its phonon energy is from the cell's curvature along Q about that minimum, and its Huang–Rhys factor counts the phonons in its relaxation. A barrier on the curves is the least classical energy at which the two states meet, with the carrier at its band's edge. Tunnelling or a crossing off the line can make a real activation energy far lower, and a repulsive centre's field adds to it. Marcus's is (released − λ)²/4λ, for the mean relaxation energy λ, where the two are within twofold. A capture is inverted if it releases more than the final charge's relaxation energy. Light's energies are vertical ones, between the level and that band's edge. They're given where they lie in the gap and both charges keep the carrier on the defect, and don't show that it glows. A width is at half height, for a Gaussian. It takes one vibration along the line for all those in the cell, and so is narrower than they would give wherever soft and stiff ones both take part. A cross-section is for direct capture by many phonons alone, into one final structure, and is the coefficient over √(3kT/m), with the density-of-states mass. It leaves out capture through excited or hydrogen-like states, other vibrations, Auger capture and light, so a real one can be far larger. The carrier is taken to be in its band, though many oxides trap holes by themselves. A host's atom between the sites, with an empty site beside it, has sometimes just swung aside by about 1 Å, with its bonds whole. A small v is a vacancy.", "band_gap_eV": {"HSE06": 1.14, "DD-r²SCAN": 1.15, "HISS": 1.42, "r²SCAN": 0.77}, "level_above_valence_band_eV": {"HSE06": 0.78, "DD-r²SCAN": 0.71, "HISS": 1.02, "r²SCAN": 0.46}, "distance_between_the_minima_u½Å": {"HSE06": 1.19, "DD-r²SCAN": 1.28, "HISS": 1.43, "r²SCAN": 0.84}, "longest_move_of_an_atom_Å": {"HSE06": 0.08, "DD-r²SCAN": 0.08, "HISS": 0.09, "r²SCAN": 0.06}, "states": [{"charge": 2, "net_spin_μB": 0, "structure_in_HSE06": "One As lies on a 4-fold site of Si, with 3 Si at 2.42 Å and 1 Sb at 2.62 Å. One Sb lies on a 4-fold site of Si, with 3 Si at 2.56 Å and 1 As at 2.62 Å. Those two atoms are 2.62 Å apart.", "relaxation_energy_eV": {"HSE06": 0.09, "DD-r²SCAN": 0.11, "HISS": 0.15, "r²SCAN": 0.04}, "phonon_energy_meV": {"HSE06": 24, "DD-r²SCAN": 25, "HISS": 26, "r²SCAN": 23}, "Huang_Rhys_factor": {"HSE06": 3.7, "DD-r²SCAN": 4.4, "HISS": 5.6, "r²SCAN": 1.8}}, {"charge": 1, "net_spin_μB": 1, "structure_in_HSE06": "One As lies on a 4-fold site of Si, with 3 Si at 2.40 Å and 1 Sb at 2.74 Å. One Sb lies on a 4-fold site of Si, with 3 Si at 2.54 Å and 1 As at 2.74 Å. Those two atoms are 2.74 Å apart.", "relaxation_energy_eV": {"HSE06": 0.05, "DD-r²SCAN": 0.06, "HISS": 0.07, "r²SCAN": 0.03}, "phonon_energy_meV": {"HSE06": 18, "DD-r²SCAN": 18, "HISS": 19, "r²SCAN": 17}, "Huang_Rhys_factor": {"HSE06": 2.7, "DD-r²SCAN": 3.3, "HISS": 3.9, "r²SCAN": 1.6}}], "electron_capture": {"reaction": "As_Si–Sb_Si(+2) + e⁻ → As_Si–Sb_Si(+1)", "centre": "attractive", "energy_released_eV": {"HSE06": 0.36, "DD-r²SCAN": 0.44, "HISS": 0.4, "r²SCAN": 0.31}, "barrier_rests_on_an_extended_curve_in": "HSE06, DD-r²SCAN, HISS and r²SCAN", "barrier_on_the_curves_eV": {"HSE06": "0.9 to 1.5, by where the extension begins", "DD-r²SCAN": "1.1 to 1.9, by where the extension begins", "HISS": "0.6 to 1.4, by where the extension begins", "r²SCAN": 1.51}, "Marcus's_barrier_eV": {"HSE06": 0.31, "DD-r²SCAN": 0.37, "r²SCAN": 0.57}, "emitted_light_eV": {"HSE06": 0.31, "DD-r²SCAN": 0.38, "HISS": 0.33, "r²SCAN": 0.29}, "its_width_at_0_K_eV": {"HSE06": 0.06, "DD-r²SCAN": 0.06, "HISS": 0.06, "r²SCAN": 0.05}, "absorbed_light_that_frees_the_carrier_eV": {"HSE06": 0.45, "DD-r²SCAN": 0.54, "HISS": 0.55, "r²SCAN": 0.35}, "doubts_on_the_cross_section": "An attractive centre often captures much faster through its hydrogen-like states.", "direct_multiphonon_cross_section_at_300_K_cm²": {"r²SCAN": 6.9e-20}, "in_HSE06": {"coupling_eV_per_u½Å": 0.045, "coupling_taken_at": "As_Si–Sb_Si(+2)", "Sommerfeld_factor_at_300_K": 15.0}}, "hole_capture": {"reaction": "As_Si–Sb_Si(+1) + h⁺ → As_Si–Sb_Si(+2)", "centre": "repulsive", "energy_released_eV": {"HSE06": 0.78, "DD-r²SCAN": 0.71, "HISS": 1.02, "r²SCAN": 0.46}, "barrier_on_the_curves_eV": {"HSE06": 0.75, "DD-r²SCAN": 0.55, "HISS": 0.92, "r²SCAN": 0.37}, "Marcus's_barrier_eV": {"HSE06": 1.87, "DD-r²SCAN": 1.18, "r²SCAN": 1.35}, "emitted_light_eV": {"HSE06": 0.69, "DD-r²SCAN": 0.61, "HISS": 0.87, "r²SCAN": 0.42}, "its_width_at_0_K_eV": {"HSE06": 0.12, "DD-r²SCAN": 0.13, "HISS": 0.15, "r²SCAN": 0.08}, "absorbed_light_that_frees_the_carrier_eV": {"HSE06": 0.83, "DD-r²SCAN": 0.77, "HISS": 1.09, "r²SCAN": 0.49}, "doubts_on_the_cross_section": "In HSE06 the capture releases over three times its relaxation energy, where one vibration gives far too little, and other routes usually take over.", "direct_multiphonon_cross_section_at_300_K_cm²": {"HSE06": "under 1e-24", "DD-r²SCAN": 1.2e-24, "HISS": "under 1e-24", "r²SCAN": 1e-22}, "in_HSE06": {"coupling_eV_per_u½Å": 0.0015, "coupling_taken_at": "As_Si–Sb_Si(+2)", "Sommerfeld_factor_at_300_K": 0.042}}, "agreement_between_methods": {"the_level_lies": {"in the gap's upper half": "HSE06, DD-r²SCAN, HISS and r²SCAN"}, "the_electron's_capture_is": {"inverted": "HSE06, DD-r²SCAN, HISS and r²SCAN"}, "the_hole's_capture_is": {"inverted": "HSE06, DD-r²SCAN, HISS and r²SCAN"}, "range_of_λ_among_the_hybrids_as_percent_of_its_mean": 48}, "atoms_in_HSE06": {"orbital_that_takes_the_carrier": "By Löwdin's projections at x = 0.5 and one k-point, which can make like atoms differ, it has 18% on Sb1 (mostly p) and 16% on As1 (mostly p), and 16% on the half of the atoms that is furthest from the defect.", "bonds_and_near_distances_that_change_most_Å_from_+2_to_+1": ["As1–Sb1 2.616 → 2.739", "Si6–Sb1 2.561 → 2.536", "Si4–Sb1 2.561 → 2.536", "Si5–Sb1 2.561 → 2.536", "Si3–As1 2.417 → 2.397", "Si2–As1 2.417 → 2.397"], "columns": "atom | place at x = 0, in Å from the defect's middle | move to x = 1, in Å | moments at x = 0 and 1, in μB", "nearest_atoms": ["As1 | -0.76 -0.76 -0.76 | -0.03 -0.03 -0.03 | 0.00 0.13", "Sb1 | 0.76 0.76 0.76 | 0.04 0.04 0.05 | 0.00 0.17", "Si1 | -2.09 0.76 -2.09 | -0.01 -0.03 -0.01 | 0.00 0.03", "Si2 | 0.76 -2.09 -2.09 | -0.03 -0.01 -0.01 | 0.00 0.03", "Si3 | -2.09 -2.09 0.76 | -0.01 -0.01 -0.03 | 0.00 0.03", "Si4 | 2.20 -0.79 2.20 | 0.01 0.02 0.01 | 0.00 0.02", "Si5 | -0.79 2.20 2.20 | 0.02 0.01 0.01 | 0.00 0.02", "Si6 | 2.20 2.20 -0.79 | 0.01 0.01 0.03 | 0.00 0.02"]}, "curves_in_HSE06": {"columns": "x | Q in u½Å | the cell's energy in eV above its own minimum, of As_Si–Sb_Si(+2) | of As_Si–Sb_Si(+1). Brackets mark a point that the curve leaves out, as one charge's electrons are changing their state there or before it, and a dash one that wasn't obtained.", "points": ["-4.14 | -4.92 | 2.659 | –", "-3.25 | -3.86 | 1.449 | –", "-2.30 | -2.73 | 0.646 | (0.781)", "-1.23 | -1.46 | 0.163 | (0.284)", "0.00 | 0.00 | 0.000 | 0.047", "0.25 | 0.30 | 0.006 | 0.027", "0.50 | 0.59 | 0.023 | 0.012", "0.75 | 0.89 | 0.051 | 0.003", "1.00 | 1.19 | 0.089 | 0.000", "2.67 | 3.17 | 0.560 | 0.154", "4.29 | 5.09 | 1.308 | 0.598", "6.04 | 7.17 | 2.380 | 1.390", "7.94 | 9.43 | (3.812) | 2.588"]}, "host_crystal": {"primitive_cell_Å": ["0.0000 2.7221 -2.7221", "-2.7221 -2.7221 0.0000", "0.0000 2.7221 2.7221"], "supercell_matrix": [[-3, -6, -3], [-3, 0, 3], [-3, 0, -3]], "nearest_image_Å": 16.3, "means_over_directions_in_HSE06": {"optical_permittivity": 11.22, "static_permittivity": 11.2}, "masses_of_one_band_and_valley_in_HSE06": {"electron": {"density_of_states": 0.32, "harmonic_mean": 0.26}, "hole": {"density_of_states": 0.57, "harmonic_mean": 0.22}}}, "notes_on_the_results": {"notes_with_values_in_HSE06_unless_they_name_another_method": ["In the search for starts this pair at +2 and +1 lay above its separated parts at every Fermi level, so there it isn't bound, and would last only while they can't move."]}, "run_times": ["HSE06 relaxation and search for lower electronic states in our DFT code, 3 runs (216 atoms): 28 to 36 s each on one H100.", "HSE06 in our DFT code: both charges' relaxations, the points of both curves, and the searches for lower electronic states (216 atoms): 279 s on one H100.", "HSE06 relaxation of the perfect supercell, and band edges in the primitive cell, in our DFT code (216 atoms): 23 s on one H200.", "HSE06 electron–phonon couplings with the band edges in our DFT code (216 atoms): 253 s on one H100.", "DD-r²SCAN in our DFT code: both charges' relaxations, the points of both curves, and the searches for lower electronic states (216 atoms): 487 s on one H100.", "DD-r²SCAN relaxation of the perfect supercell, and band edges in the primitive cell, in our DFT code (216 atoms): 20 s on one H200.", "HISS in our DFT code: both charges' relaxations, the points of both curves, and the searches for lower electronic states (216 atoms): 311 s on one H100.", "HISS relaxation of the perfect supercell, and band edges in the primitive cell, in our DFT code (216 atoms): 29 s on one H100.", "r²SCAN in our DFT code: both charges' relaxations, the points of both curves, and the searches for lower electronic states (216 atoms): 2,775 s on 32 vCPUs (AMD EPYC 9755).", "r²SCAN relaxation of the perfect supercell, and band edges in the primitive cell, in our DFT code (216 atoms): 44 s on 32 vCPUs (AMD EPYC)."]}